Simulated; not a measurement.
{"material": "amorphous SiO₂/largely crystalline HfO₂ with an oxide layer of 50% Nb and 50% Y", "family": "dipole layers between amorphous silica and largely crystalline hafnia", "design": {"dopant": "Nb", "codopant": "Y", "share": 50}, "added_cations_1e14_per_cm2": {"Nb": 3.63, "Y": 3.63}, "method": "Learned potentials made this structure. NEP89 quenched the two films, and PET-MAD relaxed them, and then, with every mass set to 25 u, melted the middle of the stack at 5000 K, held it at 3200 K for 4.5 ps, cooled it to 1400 K in 9 ps and then to 100 K, and relaxed it. r²SCAN at 500 eV (PAW, Γ point, dipole correction) then relaxed it for up to 12 steps, towards 0.12 eV/Å. Atoms tagged 0 stayed where the potentials put them, and those tagged 2 moved as one body. The undoped stacks' and crystalline oxides' values were calculated beforehand in the DFT code, with the same PAW files. A threshold shift is the vacuum step of a blank, which is the same stack with a layer of HfO₂, less this stack's.", "check_against_measurements": "This method missed its check: for six elements, differences between mean shifts were 0.32 V off, where 0.25 was allowed and predicting no change gives 0.44. That supports a large change's direction, and not its size. The other quantities are unchecked. No measured shift was compared for Nb. Measured with Y alone, in other stacks: −0.14 V for 0.1 nm of its oxide, and −0.22 V for 0.7 nm (Zheng et al., IEEE Transactions on Electron Devices, 2022).", "limits": "There is no silicon channel, gate metal or fixed charge, and the layer was put at the interface by hand. The potentials have no explicit long-range electrostatics. PET-MAD's energies favour large dipoles more than r²SCAN's do, so it probably exaggerates differences between layers. The slab's free faces can set its gap. The melt's height is fixed by an assumed volume for each oxide, which the added thickness mostly repeats.", "note": "This is one small glass. Its step scatters from glass to glass by 0.6 to 1.2 V, depending on the layer, so only the mean of many is a prediction. A state's shares are as the DFT code divides it among the atoms, and another division would give other shares.", "zero_of_the_shifts": "The blank only adds HfO₂ to HfO₂, which should shift nothing, yet its vacuum step lies 0.26 ± 0.05 V from that of the stack with no layer, for an unknown cause. So the zero of these shifts is unsure by about that much, and those from the blank were mostly more negative than the measured ones. This layer's mean shift is negative from the blank and positive from the stack with no layer, so the calculation doesn't show which way it moves a threshold.", "threshold_shift_of_all_cells_V": {"mean": -0.158, "standard_error": 0.061, "cells": 126, "mean_from_the_stack_with_no_layer": 0.104}, "r2SCAN": {"vacuum_step_hafnia_less_silica_eV": -1.323, "slab_gap_eV": 3.328, "highest_filled_state_shares": {"O": 0.94, "Si": 0.0, "Hf": 0.05, "Y": 0.01, "Nb": 0.0}, "lowest_empty_state_shares": {"O": 0.33, "Si": 0.03, "Hf": 0.0, "Y": 0.0, "Nb": 0.63}, "threshold_shift_V": -0.322, "largest_force_left_eV_per_angstrom": 0.334, "dopants": {"Nb": {"effective_coordination_number": 4.83, "oxygen_bond_angstrom": 1.926, "share_of_its_oxygens_on_Si": 0.33, "share_of_its_oxygens_on_Hf": 0.5}, "Y": {"effective_coordination_number": 5.41, "oxygen_bond_angstrom": 2.29, "share_of_its_oxygens_on_Si": 0.27, "share_of_its_oxygens_on_Hf": 0.64}}, "Si_O_Si_bridges": 43, "oxygens_on_one_Si": 10, "O_O_bonds": 0}, "structure_from_the_learned_potentials": {"cell_angstrom": [10.5, 10.5, 30.0], "elements": "O O O O O O Si Si Si O O O Si O Si Si Si Si O O O O O Si O O O Si O O Si O O O Si O O O Si O O Si O O O O O Si Si O Si O O O O O Si O O Si O Si O Si Si Si O O Si O O O O Hf Hf O Hf Hf O O Hf O O O Hf O O O O O O O Hf O Hf O O O O O Hf Hf O O O Hf Hf Hf O Hf O Hf O O O Hf O Hf O O O O O Hf O O O O O Hf O O Hf O Hf O O O Hf O O Hf Hf O Y O O O O Y Y O O O Nb O O O O Nb Nb O Y O O O O Nb", "tags": "110011000000110100011000011101011011011011000001000010111000010101010111122221121222212121222121212221222112111121121212212111122212111111112212111111111111111111111111", "positions_angstrom": [[3.05, 2.776, 16.26], [3.771, 5.29, 10.911], [2.245, 6.961, 6.168], [9.739, 0.756, 5.381], [0.54, 1.34, 11.233], [7.779, 1.259, 11.852], [4.377, 3.445, 6.949], [8.325, 4.834, 6.729], [2.793, 5.748, 7.096], [3.972, 4.904, 6.317], [1.731, 2.239, 9.019], [9.006, 8.667, 5.709], [5.542, 2.878, 14.016], [4.129, 8.958, 12.987], [6.05, 4.673, 8.957], [7.962, 10.156, 11.613], [5.438, 9.182, 6.785], [8.047, 7.608, 6.506], [8.058, 1.578, 7.152], [2.896, 2.622, 11.282], [3.514, 7.842, 10.711], [2.16, 9.079, 7.918], [0.265, 2.458, 6.958], [9.608, 6.411, 8.74], [4.755, 3.789, 8.509], [8.851, 3.78, 12.021], [2.101, 7.288, 12.955], [0.477, 10.247, 11.383], [3.973, 8.956, 6.11], [0.264, 5.501, 12.557], [6.451, 1.424, 7.029], [9.553, 1.848, 13.739], [0.05, 9.791, 15.589], [10.213, 9.863, 7.588], [9.983, 4.758, 11.356], [0.562, 3.858, 10.583], [1.187, 9.284, 5.51], [5.6, 6.208, 9.438], [4.198, 5.081, 12.466], [9.506, 5.06, 7.842], [9.443, 5.903, 10.296], [1.543, 5.849, 13.479], [5.422, 9.258, 8.428], [1.712, 4.614, 7.568], [3.032, 2.526, 6.835], [6.487, 8.022, 6.379], [5.645, 2.652, 6.317], [4.054, 6.532, 9.858], [9.346, 2.083, 6.291], [3.34, 6.514, 8.408], [2.411, 8.58, 6.382], [6.914, 4.845, 7.576], [9.515, 9.821, 11.97], [8.411, 7.38, 8.115], [0.52, 9.505, 9.981], [7.436, 9.913, 10.084], [1.481, 2.522, 10.601], [0.404, 7.352, 8.511], [8.251, 6.157, 5.792], [1.647, 2.975, 7.59], [6.047, 0.08, 6.226], [2.84, 8.431, 12.106], [5.942, 1.275, 8.562], [8.368, 2.447, 12.813], [10.173, 9.781, 5.967], [5.956, 10.354, 9.495], [8.738, 3.546, 5.808], [5.041, 0.294, 10.709], [0.667, 8.96, 8.532], [6.577, 3.817, 10.172], [1.815, 9.672, 12.091], [5.419, 3.826, 15.323], [4.453, 7.151, 19.404], [2.076, 4.531, 23.087], [9.073, 4.524, 23.093], [0.324, 0.389, 22.795], [0.329, 7.114, 24.188], [7.484, 9.582, 20.268], [5.489, 4.163, 20.992], [7.327, 5.64, 22.808], [5.48, 0.763, 18.591], [7.327, 0.391, 22.802], [5.578, 5.97, 24.619], [0.308, 3.111, 22.604], [3.825, 1.861, 24.188], [8.756, 0.883, 16.424], [2.074, 0.721, 24.605], [9.305, 4.918, 17.2], [5.572, 3.159, 24.572], [2.09, 7.39, 20.316], [2.084, 8.414, 24.551], [3.843, 8.363, 22.6], [0.32, 1.862, 24.187], [7.351, 7.152, 17.477], [3.834, 7.116, 24.187], [0.009, 6.475, 19.139], [9.08, 8.411, 24.565], [1.708, 1.167, 14.503], [2.08, 5.974, 24.611], [2.067, 3.161, 24.554], [5.579, 9.776, 23.083], [0.255, 8.293, 20.209], [9.076, 0.716, 24.613], [3.828, 0.391, 22.793], [5.584, 8.412, 24.563], [7.042, 2.903, 20.483], [3.742, 2.967, 20.588], [5.578, 4.525, 23.096], [3.154, 9.45, 15.678], [2.792, 5.907, 19.139], [1.879, 2.088, 20.261], [1.461, 9.006, 16.865], [5.57, 0.716, 24.611], [10.328, 1.849, 18.805], [8.576, 7.948, 19.823], [7.323, 1.862, 24.195], [5.607, 9.484, 20.968], [9.075, 9.775, 23.086], [4.076, 9.733, 18.707], [9.082, 5.969, 24.617], [3.833, 3.112, 22.607], [1.92, 9.744, 20.976], [3.831, 5.638, 22.803], [1.675, 2.392, 18.027], [10.246, 7.618, 16.645], [5.292, 1.646, 20.469], [3.751, 2.466, 18.598], [9.066, 3.159, 24.571], [7.321, 3.109, 22.61], [2.077, 9.78, 23.08], [9.391, 10.108, 20.969], [0.325, 5.637, 22.802], [3.675, 8.761, 20.417], [4.884, 0.988, 16.683], [10.495, 1.53, 20.773], [7.824, 4.407, 19.381], [2.25, 7.167, 17.456], [1.917, 0.584, 17.108], [8.534, 6.102, 18.675], [7.504, 1.026, 19.519], [0.323, 8.362, 22.602], [7.331, 7.116, 24.194], [0.592, 5.826, 16.885], [7.333, 8.36, 22.605], [8.698, 2.75, 17.642], [6.715, 9.531, 18.308], [7.091, 9.141, 12.595], [9.037, 2.766, 20.974], [0.218, 2.693, 16.407], [5.311, 7.889, 17.516], [8.806, 9.183, 17.079], [4.373, 5.102, 17.77], [5.077, 3.714, 12.65], [2.634, 4.671, 20.732], [3.341, 0.816, 15.487], [7.134, 2.723, 13.82], [1.681, 4.479, 18.05], [4.625, 1.552, 14.102], [5.187, 6.341, 12.914], [5.709, 8.114, 13.42], [10.441, 1.207, 15.289], [0.251, 9.341, 18.523], [4.891, 2.443, 10.595], [5.883, 8.18, 15.179], [6.285, 2.744, 17.992], [2.869, 4.903, 13.336], [1.118, 5.752, 15.001], [4.69, 3.449, 17.055]]}, "structure_after_r2SCAN": {"cell_angstrom": [10.5, 10.5, 30.0], "elements": "O O O O O O Si Si Si O O O Si O Si Si Si Si O O O O O Si O O O Si O O Si O O O Si O O O Si O O Si O O O O O Si Si O Si O O O O O Si O O Si O Si O Si Si Si O O Si O O O O Hf Hf O Hf Hf O O Hf O O O Hf O O O O O O O Hf O Hf O O O O O Hf Hf O O O Hf Hf Hf O Hf O Hf O O O Hf O Hf O O O O O Hf O O O O O Hf O O Hf O Hf O O O Hf O O Hf Hf O Y O O O O Y Y O O O Nb O O O O Nb Nb O Y O O O O Nb", "tags": "110011000000110100011000011101011011011011000001000010111000010101010111122221121222212121222121212221222112111121121212212111122212111111112212111111111111111111111111", "positions_angstrom": [[3.142, 3.53, 16.308], [3.729, 5.493, 10.933], [2.245, 6.961, 6.168], [9.739, 0.756, 5.381], [0.498, 1.466, 11.18], [7.831, 1.392, 11.961], [4.377, 3.445, 6.949], [8.325, 4.834, 6.729], [2.793, 5.748, 7.096], [3.972, 4.904, 6.317], [1.731, 2.239, 9.019], [9.006, 8.667, 5.709], [5.652, 3.308, 14.034], [4.07, 9.136, 12.976], [6.05, 4.673, 8.957], [7.986, 10.297, 11.656], [5.438, 9.182, 6.785], [8.047, 7.608, 6.506], [8.058, 1.578, 7.152], [2.917, 2.706, 11.269], [3.679, 8.055, 10.579], [2.16, 9.079, 7.918], [0.265, 2.458, 6.958], [9.608, 6.411, 8.74], [4.755, 3.789, 8.509], [8.901, 3.874, 11.954], [2.043, 7.456, 12.534], [0.482, 10.37, 11.323], [3.973, 8.956, 6.11], [0.266, 5.566, 12.606], [6.451, 1.424, 7.029], [9.651, 2.152, 13.837], [0.229, 10.386, 15.807], [10.213, 9.863, 7.588], [10.045, 4.849, 11.35], [0.65, 3.992, 10.564], [1.187, 9.284, 5.51], [5.623, 6.22, 9.41], [4.19, 5.34, 12.48], [9.506, 5.06, 7.842], [9.468, 5.971, 10.301], [1.549, 6.163, 13.374], [5.422, 9.258, 8.428], [1.712, 4.614, 7.568], [3.032, 2.526, 6.835], [6.487, 8.022, 6.379], [5.645, 2.652, 6.317], [4.101, 6.642, 9.821], [9.346, 2.083, 6.291], [3.34, 6.514, 8.408], [2.411, 8.58, 6.382], [6.914, 4.845, 7.576], [9.546, 9.936, 11.968], [8.411, 7.38, 8.115], [0.488, 9.537, 9.968], [7.436, 10.031, 10.133], [1.501, 2.613, 10.585], [0.404, 7.352, 8.511], [8.251, 6.157, 5.792], [1.647, 2.975, 7.59], [6.047, 0.08, 6.226], [2.908, 8.652, 11.921], [5.942, 1.275, 8.562], [8.449, 2.62, 12.859], [10.173, 9.781, 5.967], [5.945, 10.376, 9.5], [8.738, 3.546, 5.808], [5.016, 0.316, 10.706], [0.667, 8.96, 8.532], [6.584, 3.824, 10.169], [1.901, 9.912, 11.95], [5.547, 4.383, 15.232], [4.633, 8.098, 19.342], [2.279, 5.528, 23.176], [9.276, 5.522, 23.182], [0.527, 1.386, 22.885], [0.532, 8.111, 24.278], [7.676, 10.655, 20.334], [5.674, 5.172, 21.09], [7.53, 6.637, 22.898], [5.612, 1.742, 18.717], [7.53, 1.388, 22.891], [5.781, 6.968, 24.709], [0.511, 4.108, 22.694], [4.028, 2.858, 24.277], [8.998, 1.608, 16.596], [2.277, 1.718, 24.694], [9.509, 5.653, 17.324], [5.776, 4.156, 24.662], [2.266, 8.351, 20.188], [2.287, 9.411, 24.641], [4.046, 9.36, 22.689], [0.523, 2.86, 24.276], [7.493, 8.147, 17.506], [4.037, 8.113, 24.277], [-0.108, 7.324, 19.808], [9.282, 9.409, 24.654], [1.865, 1.746, 14.578], [2.283, 6.972, 24.7], [2.27, 4.158, 24.644], [5.782, 10.773, 23.173], [0.405, 9.174, 20.417], [9.278, 1.713, 24.702], [4.031, 1.388, 22.883], [5.787, 9.41, 24.652], [7.253, 3.966, 20.571], [3.938, 3.946, 20.673], [5.782, 5.522, 23.185], [3.446, 10.195, 16.037], [3.035, 6.802, 19.108], [2.065, 3.049, 20.376], [1.63, 9.78, 17.096], [5.773, 1.713, 24.7], [10.505, 2.767, 18.921], [8.728, 9.142, 19.617], [7.526, 2.859, 24.284], [5.796, 10.482, 21.033], [9.278, 10.772, 23.175], [4.193, 10.726, 18.842], [9.285, 6.966, 24.706], [4.036, 4.109, 22.696], [2.172, 10.66, 21.105], [4.034, 6.635, 22.892], [1.838, 3.247, 18.108], [10.254, 8.176, 17.096], [5.511, 2.675, 20.561], [3.91, 3.364, 18.674], [9.269, 4.156, 24.66], [7.524, 4.106, 22.699], [2.28, 10.777, 23.169], [9.579, 11.114, 21.078], [0.528, 6.634, 22.892], [3.864, 9.674, 20.493], [5.01, 1.902, 16.788], [10.674, 2.572, 20.894], [7.912, 5.402, 19.379], [2.305, 7.856, 17.43], [1.961, 1.401, 17.174], [8.778, 7.038, 18.659], [7.722, 2.09, 19.589], [0.526, 9.359, 22.692], [7.534, 8.113, 24.284], [0.756, 6.5, 16.789], [7.536, 9.358, 22.694], [8.837, 3.543, 17.729], [6.839, 10.586, 18.365], [7.098, 9.348, 12.67], [9.245, 3.856, 21.062], [0.375, 3.453, 16.408], [5.473, 8.964, 17.528], [8.953, 9.956, 17.348], [4.496, 5.889, 17.729], [5.103, 3.996, 12.632], [2.868, 5.66, 20.754], [3.456, 1.543, 15.632], [7.216, 3.027, 13.819], [1.791, 5.318, 18.117], [4.721, 1.999, 14.184], [5.175, 6.594, 12.914], [5.671, 8.359, 13.461], [10.63, 1.845, 15.46], [0.524, 10.166, 18.694], [4.934, 2.475, 10.717], [5.74, 8.506, 15.209], [6.445, 3.634, 17.944], [2.875, 5.202, 13.399], [1.137, 6.495, 14.871], [4.836, 4.235, 17.028]]}, "run_times": ["melt and quench of 2 cells with the learned potential PET-MAD, 64 runs (168 atoms): 2,430 to 6,181 s each on 4 vCPUs (AMD EPYC, Intel Xeon).", "r²SCAN relaxation, 128 runs (168 atoms): 105 to 1,023 s each on 16 vCPUs (AMD EPYC, Intel Xeon).", "HSE06 single point, 4 runs (168 atoms): 433 to 1,474 s each on 16 vCPUs (AMD EPYC, Intel Xeon)."]}